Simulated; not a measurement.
{"formula": "SnO2", "space_group": "P4_2/mnm", "property": "point defect", "of": {"defect": "K on Sn's site"}, "method": {"name": "r²SCAN supercell at one k-point, searched from several starting structures in PBEsol, relaxed in VASP, given its energies by single points in our DFT code, corrected for its size, and set against HSE06's band edges, with VASP's changes of energy in a larger supercell of 144 atoms", "program": "VASP 6.6.1 for the supercells' structures, with our DFT code for their energies, our DFT code for the band edges and the permittivity, and pydefect 0.10.1 for the correction", "known_error": "This sort of defect wasn't checked systematically, but donors' levels deeper than 0.1 eV were 0.4 eV from measured ones on average, and anion vacancies' 0.6 eV, and localised holes were up to 0.8 eV too deep; formation energies were 0.5 eV off for Schottky and Frenkel pairs, nearly all in halides, and a like calculation of neutral oxygen vacancies was 0.8 eV off; those tests had no larger supercell. All those tests but the oxygen vacancies' had VASP's energies for the supercells, and not our DFT code's. The cells weren't relaxed again in our DFT code, which would usually change the energies only slightly. A capture's relaxation and emission peak are more sensitive to that."}, "notes": ["Charges from +1 to −3 were calculated, in a supercell of 72 atoms whose images lie 9.5 Å apart. There, at one mean-value k-point, away from Γ, VASP relaxed 29 defect structures with PBEsol, and then, with r²SCAN, the best at each charge that the defect held. A relaxation stops, often at its first step in the second functional, once it is predicted to gain under 4 meV more in the first or 8 meV in the second, and that gain is counted. One that runs out of steps may have up to 50 meV left. The size correction (after Kumagai and Oba) uses a static permittivity of 9.6 to 11.9 by axis.", "The remaining notes are on the crystal's structure and ground state.", "The gap of an oxide of Zn, Cd, In or tetravalent Sn in r²SCAN is often half the real one."], "caution": "Some of these results are doubtful; see the notes after them.", "values": {"host_band_gap_eV": 2.84, "stable_charges": [-1, -2, -3], "further_charges_may_be_stable": true, "transition_levels": [{"charges": "-1/-2", "above_valence_band_eV": null, "below_conduction_band_eV": null}, {"charges": "-2/-3", "above_valence_band_eV": 2.18, "below_conduction_band_eV": 0.66, "kind": "hole localised at the defect"}], "formation_energy_with_fermi_level_at_valence_band_top_eV": {"-1": null, "-2": 11.31, "-3": 13.49}, "formation_energy_with_fermi_level_in_mid_gap_eV": 8.47, "growth_for_these_energies": {"favours_the_defect": "most", "chemical_potentials_from_elements_at_0_K_eV": {"K": -2.35, "Sn": -3.41}, "in_equilibrium_with": ["O₂ gas at 1000 K and 1 bar", "solid K₂Sn₃O₇ from the Materials Project"]}, "unpaired_electrons": {"-2": 1, "-3": 0}}, "structure": {"cell": {"a": 4.76, "c": 3.201}, "sites": [["Sn", "2a", 0, 0, 0], ["O", "4f", 0.3059, 0.3059, 0]], "relaxed_in": "r²SCAN", "starting_structure": "a measured one from the Crystallography Open Database"}, "ground_state": {"method": "r²SCAN", "program": "our DFT code", "energy_above_hull_meV_per_atom": 0, "magnetic_order": "none"}, "notes_on_the_results": {"notes": ["Aligned by the mean electrostatic potential, HSE06's valence-band top lies 0.90 eV below r²SCAN's, and its conduction-band bottom 0.15 eV above r²SCAN's, whose gap is 1.80 eV with the supercell's settings. These values leave out spin–orbit coupling, which hardly changes the ground state's gap. Unless it is said below, a deep level stays put while those edges move, so its depth changes by that edge's shift.", "The formation energies and levels are from single points in our DFT code with r²SCAN, at the same k-point, on the structures that VASP relaxed: the perfect cell's and the defect's at charges of +1, 0, −1, −2 and −3, and also as the trapped hole distorts it. The elements' energies are our DFT code's too, as the chemical potentials are. The structures, the spins, the orbitals that decide which states count, the band masses, the changes in the larger supercell and the relaxation that follows a capture are VASP's. So are r²SCAN's own gap and band edges above, and the energy by which the perfect crystal traps a carrier, which therefore compares only roughly with the energies here.", "With r²SCAN, VASP also relaxed the states that are stable or nearly so in a larger supercell, of 144 atoms whose images lie 13.5 Å apart, and corrected them likewise. That changed their energies by +0.01 eV at −2, +0.12 eV at −2 with the hole trapped and +0.11 eV at −3. The results include those changes, while the structures, the relaxation that follows a capture and any other state's energy are the first cell's. Counting from the valence-band top, the first cell alone gave (0/−1) not settled; (−1/−2) not settled; (−2/−3) at 2.19 eV. A still larger cell might move the formation energy by up to as much again, either way.", "The level (−1/−2) isn't given: a further hole may well be held like the one before it, but this method can't show how deeply. At the level (−2/−3) the hole is localised on a single O (one with 1 K and 2 Sn neighbours). Its energy is taken from the orbital that it empties, in the distorted cell with that orbital filled, since r²SCAN would spread it out, and moves with the valence-band top from r²SCAN to HSE06. It isn't known whether the defect can turn positive.", "At a charge of −3, it has 6 O at 2.31 to 2.47 Å, where Sn had 6 O at 2.06 Å, and lies 0.3 Å off the site. At a charge of −2 the defect has the localised hole. 68% of its orbital is on one O, with 15% on another O and 11% on one K nearby. The first O's 2 bonds to Sn, of 1.96 Å, lengthen by 0.10 Å, and its bond to K, of 2.47 Å, shortens by 0.13 Å. The O moves 0.31 Å out of the plane of those three.", "No figures are given for its capture of an electron at a charge of −2, since the larger supercell changed the energies of the two charges, but the atoms' relaxation between them was calculated only in the smaller one.", "These further numbers aren't settled. States at a charge of +1, 0 and −1 aren't counted, since this method can't put a further, loosely held hole on the same footing as the trapped first one. If they are counted, then by r²SCAN's own states, at +1, 0, −1, −2 and −3, without the trapped one, the metastable (0/−1) lies 1.05 eV above the valence-band top, (+1/−1) lies 1.18 eV above the valence-band top and (−1/−2) lies 1.40 eV above the valence-band top.", "By this method a hole also traps itself in the perfect crystal, by 0.19 eV, so no more than the rest of its depth binds it to the defect. Whether a charge more positive than −1 is stable isn't known, since that turns on an energy that this method can't give.", "These numbers aren't settled, and are only for information. With the Fermi level at the valence-band top, the formation energy came out at 10.89 eV or less at a charge of 0 and 11.06 eV or less at −1. A bound isn't a run's energy, but that of the next charge with a weakly bound carrier added.", "O₂ is taken as no richer than at 1000 K and 1 bar, and all else is at 0 K. The supercell's shape and volume were held, and the strain around this K reaches its images, so the formation energies may be too high or too low.", "The size correction reaches 2.4 eV in the first supercell, so the energy at a charge of −3 is less sure. Only the nearest neighbours are listed, so longer bonds may be left out. HSE06 often makes so wide a gap too narrow, by a few tenths of an eV or, in the widest, by over 2 eV, so levels may lie further from one edge or both than is given, and one just inside the true gap may be missed. The edges' error also passes into the formation energies of charged states, and of those with a shallow or localised carrier."]}, "run_times": {"this_property": ["Our DFT code, r²SCAN single point, 8 runs: from 2 s (6 atoms, 175 k-points) to 2.1 min (72 atoms, 1 k-point, spin-polarised, charged cell) on 4 vCPUs, summing to 6.9 min.", "Our DFT code, HSE06 single point (6 atoms, 175 k-points): 9 s on 16 vCPUs (AMD EPYC).", "Our DFT code, r²SCAN single point with band energies, 2 runs (6 atoms, 250 k-points): 5 s (bands at 4 k-points) and 15 s (bands at 22 k-points) on 4 vCPUs.", "Our DFT code, r²SCAN DFPT Γ-point phonons, permittivity and Born charges with their ground state (6 atoms, 192 k-points, further k-points of its own for the field's response): 4 s on one H100 GPU.", "pydefect, finite-size charge corrections, 43 runs: 2 to 8 s each on 4 vCPUs, summing to 2.1 min.", "Its runs, timed or not, include those on the perfect crystal, and any on an element, but not those behind its hull of competing phases."]}}